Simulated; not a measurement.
{"formula": "Ti2FeP", "space_group": "P2_1/m", "property": "orbital make-up of the electronic states", "method": {"name": "r²SCAN, with Löwdin's projections of the states", "program": "our DFT code", "known_error": "In our tests on 61 crystals, our DFT code and VASP agreed within 0.05 eV on a centre and 1 point on a share nine times in ten, but another choice of orbitals often changes a share by 10 to 60% of itself, and typically moves a centre by 0.1 eV, or by 0.3 for an early metal's d and 0.7 for a metal's p."}, "notes": ["Our DFT code projects the states on free atoms' orbitals, made orthogonal by Löwdin's method, and our own script averages over energy, so counts and shares are approximate.", "A shell's centre is the mean energy of the middle 80% of its filled states, over all its element's atoms, and its marks are the means around their 10% and 90% points. Its count includes its share of the bonds, so a formally empty shell has one too.", "Energies are from the Fermi level, and states are counted down to −12 eV, or −17 for Ti 3d and P 3p. A shell may have gaps between its marks, so its centre is a mean and needn't be a level. Weight in a distant band can pull a mark far out, and the centre too.", "Densities of states are of both spins, and are converged to about 5%, except beside narrow peaks and in dips. Those at the Fermi level are averaged over about 0.1 eV, so beside a steep edge they take in its tail.", "The rest of the states lies in shells that aren't named, such as most elements' outer s, or in no orbital, as between the atoms. Most metals' empty p shells aren't projected on, so their neighbours' counts and shares take in part of that weight.", "The remaining notes are on the crystal's structure and ground state.", "r²SCAN puts the magnetic metals Cr, Fe and Co too low in energy beside many of their compounds, so one that has been made can seem unstable, most of all where that element is among its competing phases.", "r²SCAN can give a metal moments that are too large, or that the real one lacks, and can choose the wrong order."], "values": {"filled_shells": {"Ti 3d": {"electrons_per_atom": 3.0, "centre_eV": -1.81, "lower_mark_eV": -5.0, "upper_mark_eV": -0.3}, "Fe 3d": {"electrons_per_atom": 6.9, "centre_eV": -2.21, "lower_mark_eV": -4.1, "upper_mark_eV": -0.8}, "P 3p": {"electrons_per_atom": 3.9, "centre_eV": -4.52, "lower_mark_eV": -6.1, "upper_mark_eV": -1.6}}, "states_at_the_fermi_level_per_eV_per_atom": 0.56, "mean_states_per_eV_per_atom_in_ranges_from_the_fermi_level": {"−1.5 to 0 eV": 0.96, "−0.3 to 0 eV": 0.78, "0 to 0.3 eV": 0.44, "0 to 1.5 eV": 0.77}, "shares_at_the_fermi_level_percent": {"Ti 3d": 59, "Fe 3d": 25, "P 3p": 6, "the rest": 10}, "states_at_the_fermi_level_per_eV_per_atom_of_its_element": {"Ti 3d": 0.66, "Fe 3d": 0.55, "P 3p": 0.13}}, "structure": {"cell": {"a": 4.96, "b": 3.418, "c": 7.084, "beta": 109.61}, "sites": [["Ti", "2e", 0.2115, 0.25, 0.4259], ["Ti", "2e", 0.7247, 0.25, 0.9314], ["Fe", "2e", 0.115, 0.25, 0.7844], ["P", "2e", 0.6303, 0.25, 0.2878]], "relaxed_in": "r²SCAN", "starting_structure": "a guess, made by putting other elements into a known structure and scaling its cell"}, "ground_state": {"method": "r²SCAN", "program": "our DFT code", "energy_above_hull_meV_per_atom": 180, "magnetic_order": "antiferromagnetic"}, "notes_on_the_results": {"notes": ["Within 1.5 eV of the Fermi level the density of states, per eV and atom and averaged over about 0.1 eV, is highest (1.22) at −1.15 eV. Within 1.5 eV of the Fermi level it is lowest (0.42) at +0.15 eV."]}, "run_times": {"this_property": ["Our DFT code, r²SCAN single point with density of states (16 atoms, 210 k-points, 1,235-point k-mesh for the density of states, spin-polarised): 1.7 min on 16 vCPUs (Intel Xeon)."]}}